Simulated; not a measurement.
{"material": "amorphous Si₅₅B₄₀Al₅ oxide", "family": "silicate glasses and oxynitrides", "design": {"base": "Si", "second": "Al", "second_percent": 5, "third": "B", "third_percent": 40, "fourth": null, "fourth_percent": 0, "nitrogen": 0}, "nominal_atomic_percent": {"Al": 1.8, "B": 14.41, "O": 63.96, "Si": 19.82}, "method": "The learned potential PET-MAD-S 1.6 cooled 6 melts of about 98 atoms (starting temperature 4200 to 4500 K) at 120 K/ps, with its pressure corrected to DFT's, to 45% of their starting temperature, and then to 300 K in a few ps. r²SCAN+rVV10 then relaxed each glass's atoms and volume at 0 K. Springs kept the hot anions from pairing. So fast a quench leaves more disorder than a real glass has, and the composition may really crystallise or unmix. VASP then calculated the cells in r²SCAN+rVV10 at one k-point, without spin. A cell counts as relaxed if no force is over 0.15 eV/Å. A learned potential proposes how the ions follow a strain or a field, and directions in which it slides are pinned. That can leave one cell's modulus a fifth too high. The moduli are Voigt's averages, an upper bound. Neighbours are counted within 1.32 times the cation's usual distance to its three nearest anions, and their means are over the cations. The mean bond length averages each kind of bond's median. The formation energy is from the elements' crystals and molecules, whose runs had their own cutoff and k-meshes, with no correction. The electrons' responses are plain r²SCAN's. The spectrum is of independent electrons on a finer mesh, with the empty bands raised by HSE06's shift. Tauc's line is fitted where α is 30,000 to 200,000 per cm, and no gap is given where it ends well below the cells' lowest transitions. The index is at 633 nm, from ε∞ in a finite field, with that spectrum's dispersion.", "check_against_measurements": {"summary": "Against measurements on dense films and bulk glasses of oxides and oxynitrides, this method's mean error, and its root-mean-square error in a change, were: density 1% low and 5% (45 cases); Young's modulus 18% low and 21% (29 cases); index 1% high and 3% (34 cases); dielectric constant κ 3% low and 37% (76 cases); Tauc gap 13% low and 23% (31 cases, and 1 with no value). Over amorphous materials of all sorts, they were 1% high and 2% for 50 bond lengths, and 1% high and 13% for 53 coordination numbers. No formation energy or thermal conductivity was compared.", "properties": {"density": {"bar": "met", "least_change_taken_as_resolved": "12%"}, "Young's modulus": {"bar": "missed, with an error in a change of 21% (23% among films), against a bar of 11% and 64% for predicting no change", "least_change_taken_as_resolved": "26%"}, "refractive index": {"bar": "missed, with an error in a change of 4.1% among films, against a bar of 3.5% and 19% for predicting no change", "least_change_taken_as_resolved": "7%"}, "dielectric constant κ": {"bar": "missed, with an error in a change of 37% (45% among films), against a bar of 15% and 90% for predicting no change", "least_change_taken_as_resolved": "57%"}, "Tauc gap": {"bar": "missed, with an error in a change of 23%, against a bar of 9% and 39% for predicting no change", "least_change_taken_as_resolved": "26%"}, "mean bond length": {"bar": "missed, with an error in a change of 2.7% among films, against a bar of 2% and 22% for predicting no change", "least_change_taken_as_resolved": "4%"}, "mean coordination number": {"bar": "missed, with an error in a change of 13% (15% among films), against a bar of 10% and 69% for predicting no change", "least_change_taken_as_resolved": "17%"}}}, "density_g_per_cm3": {"mean": 2.106, "standard_error": 0.049, "cells": 6}, "youngs_modulus_gpa": {"mean": 49.068, "standard_error": 1.447, "cells": 5}, "refractive_index": {"mean": 1.465, "standard_error": 0.016, "cells": 4}, "static_dielectric_constant": {"mean": 3.805, "standard_error": 0.137, "cells": 4}, "tauc_gap_ev": {"mean": 8.001, "standard_error": 0.106, "cells": 4}, "mean_coordination": {"mean": 3.596, "standard_error": 0.006, "cells": 6}, "mean_bond_length_angstrom": {"mean": 1.541, "standard_error": 0.001, "cells": 6}, "formation_energy_ev_per_atom": {"mean": -2.795, "standard_error": 0.005, "cells": 6}, "reuss_lower_bound_on_youngs_modulus_gpa": 36.88, "neighbours": {"Al": {"O": {"number": 4.0, "median_distance_angstrom": 1.725}}, "B": {"O": {"number": 2.988, "median_distance_angstrom": 1.367}}, "O": {"Al": {"number": 0.116, "median_distance_angstrom": 1.725}, "B": {"number": 0.672, "median_distance_angstrom": 1.367}, "Si": {"number": 1.238, "median_distance_angstrom": 1.618}}, "Si": {"O": {"number": 4.0, "median_distance_angstrom": 1.618}}}, "spectrum": {"note": "Near and below the gap it includes the defect states that so fast a quench leaves.", "photon_energy_ev": [7.0, 7.5, 8.0, 8.5, 9.0, 9.5, 10.0, 10.5, 11.0], "epsilon_2": [0.001, 0.008, 0.043, 0.117, 0.333, 0.795, 1.28, 1.641, 1.754]}, "notes_on_the_results": {"remarks": ["Cell 2 gave no elastic constants. They came out unstable, which this method's noise can cause.", "HSE06's highest filled and lowest empty levels at Γ, which may be a defect's, lie 6.89, 6.31, 7.20, 7.11 eV apart in the cells. It puts the six levels on each side of the gap 1.16 eV further apart, on average, than r²SCAN does.", "Tauc's line is fitted to the cells' mean r²SCAN spectrum of independent electrons, raised by that much, where α is 30,000 to 200,000 cm⁻¹. α first reaches 10,000 cm⁻¹ at 8.00 eV and 100,000 cm⁻¹ at 9.10 eV.", "The cells' own indices are 1.471, 1.419, 1.473, 1.497, and those cells' mean density is 2.105 g/cm³."]}, "run_times": ["melt and quench on the learned potential PET-MAD-S 1.6 (with VASP's single points, to correct its pressure), 6 runs (97 to 100 atoms): 3,500 to 5,204 s each on 4 vCPUs (AMD EPYC, Intel Xeon).", "r²SCAN+rVV10 relaxation in VASP, 6 runs (97 to 100 atoms): 251 to 906 s each on 16 vCPUs (AMD EPYC, Intel Xeon).", "r²SCAN response to a field in VASP, 4 runs (97 to 100 atoms): 924 to 1,768 s each on 16 vCPUs (AMD EPYC, Intel Xeon).", "r²SCAN+rVV10 force constants in VASP, 4 runs (97 to 100 atoms): 611 to 845 s each on 16 vCPUs (AMD EPYC).", "r²SCAN+rVV10 elastic constants in VASP, 5 runs (97 to 100 atoms): 792 to 1,253 s each on 16 vCPUs (AMD EPYC, Intel Xeon).", "HSE06 levels in VASP, 4 runs (97 to 100 atoms): 112 to 186 s each on 16 vCPUs (AMD EPYC, Intel Xeon).", "r²SCAN optical spectrum in VASP, 4 runs (97 to 100 atoms): 321 to 713 s each on 16 vCPUs (AMD EPYC, Intel Xeon).", "r²SCAN+rVV10 elastic constants in VASP, with no result: 872 s on 16 vCPUs (AMD EPYC).", "r²SCAN response to a field in VASP (again, by damped steps, as the Born charges had missed their sum rule) (100 atoms): 875 s on 16 vCPUs (Intel Xeon)."]}